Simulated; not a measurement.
{"series": "A molecule breaks one of a surface atom's bonds (the etchant: HF; the proton's relay: H₂O; the surface: Si(111), with one H on each top Si atom; the site: 1; the atom's end groups at first: F; the kind of bond: one to the solid; the earlier steps' gas: HF)", "what_changes": "the number of earlier steps on that atom", "about": "These values are gathered from the members' own records, and the series may have further members that aren't given here. A pair of members is compared in the methods that have both. The methods disagree on it if two put it in opposite orders, each by more than any stated margin, and it's otherwise too close to tell if one is within that margin. Signs are counted likewise. A percentage is null where the mean size is within the margin. Agreement between methods doesn't show that they're right.", "quantities": [{"quantity": "the barrier from the lowest earlier minimum on the surface to the saddle, in eV", "methods_and_checks": [{"for": ["0, (*Si)₃SiF, bond to *Si (a back bond)"], "about": "Plane-wave PAW DFT on slabs in the DFT code, with no zero-point terms. A learned potential proposed the structures, r²SCAN+rVV10 converged them, and any other method is a single point on those. Where 17 saddles from the same search were set against experiments, mostly for small molecules on silicon and metals, r²SCAN+rVV10's energy from the gas was off by 0.38 eV on average (70% of their mean size), and too low in 16. Against seven measured activation energies of eliminations from silanes, halodisilanes and germanes in the gas, r²SCAN+rVV10 with zero-point terms was off by 0.18 eV on average (8%), and missed our mark on the changes between like reactions (0.28 eV off, or about 100% of their mean size). On those molecules ωB97M-V (7%) and CCSD(T) (5%) met our marks. The highest step of one atom's removal didn't predict the measured activation energies of eight whole etches of Si and SiO₂, and missed our mark. Three of those, all by halogens or their atoms, had a stage for which no path to a stable product was found, and the other five were off by 0.8 eV on average (about 80%). RPBE has no dispersion term, so can put a state that dispersion binds, as it does a large adsorbed molecule, far too high. The methods' agreement is therefore also counted without it."}, {"for": ["1, (*Si)₂SiF₂, bond to *Si (a back bond)", "2, (*Si)SiF₃, bond to *Si (a back bond)"], "about": "Plane-wave PAW DFT on slabs in the DFT code, with no zero-point terms. A learned potential proposed the structures, r²SCAN+rVV10 converged them, and any other method is a single point on those. Where 17 saddles from the same search were set against experiments, mostly for small molecules on silicon and metals, r²SCAN+rVV10's energy from the gas was off by 0.38 eV on average (70% of their mean size), and too low in 16. Against seven measured activation energies of eliminations from silanes, halodisilanes and germanes in the gas, r²SCAN+rVV10 with zero-point terms was off by 0.18 eV on average (8%), and missed our mark on the changes between like reactions (0.28 eV off, or about 100% of their mean size). On those molecules ωB97M-V (7%) and CCSD(T) (5%) met our marks. The highest step of one atom's removal didn't predict the measured activation energies of eight whole etches of Si and SiO₂, and missed our mark. Three of those, all by halogens or their atoms, had a stage for which no path to a stable product was found, and the other five were off by 0.8 eV on average (about 80%). RPBE has no dispersion term, so can put a state that dispersion binds, as it does a large adsorbed molecule, far too high. The methods' agreement is therefore also counted without it. A value “on a cluster” is a hybrid's on the slab, corrected to the named method on a cluster that is cut from it, and so isn't independent of that hybrid's."}], "agreement": {"margin": 0.03, "all methods but RPBE and CCSD(T) on a cluster and ωB97M-V on a cluster": {"on_each_pair's_order": {"agree": 3, "disagree": 0}}, "all methods": {"on_each_pair's_order": {"agree": 3, "disagree": 0}}, "HSE06-D3(BJ) against r²SCAN+rVV10": {"on_each_pair's_order": {"agree": 3, "disagree": 0}, "mean_difference": 0.237, "mean_absolute_difference_as_percent_of_the_mean_size": 16.1}, "rev-vdW-DF2 against r²SCAN+rVV10": {"on_each_pair's_order": {"agree": 3, "disagree": 0}, "mean_difference": 0.0167, "mean_absolute_difference_as_percent_of_the_mean_size": 2.5}, "ωB97M-V against r²SCAN+rVV10": {"on_each_pair's_order": {"agree": 1, "disagree": 0}, "mean_difference": 0.32, "mean_absolute_difference_as_percent_of_the_mean_size": 19.8}, "RPBE against r²SCAN+rVV10": {"on_each_pair's_order": {"agree": 3, "disagree": 0}, "mean_difference": 0.387, "mean_absolute_difference_as_percent_of_the_mean_size": 26.2}, "CCSD(T) on a cluster against r²SCAN+rVV10": {"on_each_pair's_order": {"agree": 1, "disagree": 0}, "mean_difference": 0.27, "mean_absolute_difference_as_percent_of_the_mean_size": 20.9}}}, {"quantity": "the largest rise on the whole way from the reactants to the products, any desorption included, in eV", "methods_and_checks": [{"for": ["0, (*Si)₃SiF, bond to *Si (a back bond)"], "about": "Plane-wave PAW DFT on slabs in the DFT code, with no zero-point terms. A learned potential proposed the structures, r²SCAN+rVV10 converged them, and any other method is a single point on those. Where 17 saddles from the same search were set against experiments, mostly for small molecules on silicon and metals, r²SCAN+rVV10's energy from the gas was off by 0.38 eV on average (70% of their mean size), and too low in 16. Against seven measured activation energies of eliminations from silanes, halodisilanes and germanes in the gas, r²SCAN+rVV10 with zero-point terms was off by 0.18 eV on average (8%), and missed our mark on the changes between like reactions (0.28 eV off, or about 100% of their mean size). On those molecules ωB97M-V (7%) and CCSD(T) (5%) met our marks. The highest step of one atom's removal didn't predict the measured activation energies of eight whole etches of Si and SiO₂, and missed our mark. Three of those, all by halogens or their atoms, had a stage for which no path to a stable product was found, and the other five were off by 0.8 eV on average (about 80%). RPBE has no dispersion term, so can put a state that dispersion binds, as it does a large adsorbed molecule, far too high. The methods' agreement is therefore also counted without it."}, {"for": ["1, (*Si)₂SiF₂, bond to *Si (a back bond)", "2, (*Si)SiF₃, bond to *Si (a back bond)"], "about": "Plane-wave PAW DFT on slabs in the DFT code, with no zero-point terms. A learned potential proposed the structures, r²SCAN+rVV10 converged them, and any other method is a single point on those. Where 17 saddles from the same search were set against experiments, mostly for small molecules on silicon and metals, r²SCAN+rVV10's energy from the gas was off by 0.38 eV on average (70% of their mean size), and too low in 16. Against seven measured activation energies of eliminations from silanes, halodisilanes and germanes in the gas, r²SCAN+rVV10 with zero-point terms was off by 0.18 eV on average (8%), and missed our mark on the changes between like reactions (0.28 eV off, or about 100% of their mean size). On those molecules ωB97M-V (7%) and CCSD(T) (5%) met our marks. The highest step of one atom's removal didn't predict the measured activation energies of eight whole etches of Si and SiO₂, and missed our mark. Three of those, all by halogens or their atoms, had a stage for which no path to a stable product was found, and the other five were off by 0.8 eV on average (about 80%). RPBE has no dispersion term, so can put a state that dispersion binds, as it does a large adsorbed molecule, far too high. The methods' agreement is therefore also counted without it. A value “on a cluster” is a hybrid's on the slab, corrected to the named method on a cluster that is cut from it, and so isn't independent of that hybrid's."}], "agreement": {"margin": 0.03, "all methods but RPBE and CCSD(T) on a cluster and ωB97M-V on a cluster": {"on_each_pair's_order": {"agree": 3, "disagree": 0}}, "all methods": {"on_each_pair's_order": {"agree": 3, "disagree": 0}}, "HSE06-D3(BJ) against r²SCAN+rVV10": {"on_each_pair's_order": {"agree": 3, "disagree": 0}, "mean_difference": 0.237, "mean_absolute_difference_as_percent_of_the_mean_size": 16.1}, "rev-vdW-DF2 against r²SCAN+rVV10": {"on_each_pair's_order": {"agree": 3, "disagree": 0}, "mean_difference": 0.0167, "mean_absolute_difference_as_percent_of_the_mean_size": 2.5}, "ωB97M-V against r²SCAN+rVV10": {"on_each_pair's_order": {"agree": 1, "disagree": 0}, "mean_difference": 0.32, "mean_absolute_difference_as_percent_of_the_mean_size": 19.8}, "RPBE against r²SCAN+rVV10": {"on_each_pair's_order": {"agree": 3, "disagree": 0}, "mean_difference": 0.387, "mean_absolute_difference_as_percent_of_the_mean_size": 26.2}, "CCSD(T) on a cluster against r²SCAN+rVV10": {"on_each_pair's_order": {"agree": 1, "disagree": 0}, "mean_difference": 0.31, "mean_absolute_difference_as_percent_of_the_mean_size": 24.0}}}, {"quantity": "the saddle's energy from the gas, in eV"}, {"quantity": "the adsorption energy, in eV", "methods_and_checks": [{"for": ["0, (*Si)₃SiF, bond to *Si (a back bond)"], "about": "Plane-wave PAW DFT on slabs in the DFT code, with no zero-point terms. A learned potential proposed the structures, r²SCAN+rVV10 converged them, and any other method is a single point on those. Where 17 saddles from the same search were set against experiments, mostly for small molecules on silicon and metals, r²SCAN+rVV10's energy from the gas was off by 0.38 eV on average (70% of their mean size), and too low in 16. Against seven measured activation energies of eliminations from silanes, halodisilanes and germanes in the gas, r²SCAN+rVV10 with zero-point terms was off by 0.18 eV on average (8%), and missed our mark on the changes between like reactions (0.28 eV off, or about 100% of their mean size). On those molecules ωB97M-V (7%) and CCSD(T) (5%) met our marks. The highest step of one atom's removal didn't predict the measured activation energies of eight whole etches of Si and SiO₂, and missed our mark. Three of those, all by halogens or their atoms, had a stage for which no path to a stable product was found, and the other five were off by 0.8 eV on average (about 80%). RPBE has no dispersion term, so can put a state that dispersion binds, as it does a large adsorbed molecule, far too high. The methods' agreement is therefore also counted without it."}, {"for": ["1, (*Si)₂SiF₂, bond to *Si (a back bond)", "2, (*Si)SiF₃, bond to *Si (a back bond)"], "about": "Plane-wave PAW DFT on slabs in the DFT code, with no zero-point terms. A learned potential proposed the structures, r²SCAN+rVV10 converged them, and any other method is a single point on those. Where 17 saddles from the same search were set against experiments, mostly for small molecules on silicon and metals, r²SCAN+rVV10's energy from the gas was off by 0.38 eV on average (70% of their mean size), and too low in 16. Against seven measured activation energies of eliminations from silanes, halodisilanes and germanes in the gas, r²SCAN+rVV10 with zero-point terms was off by 0.18 eV on average (8%), and missed our mark on the changes between like reactions (0.28 eV off, or about 100% of their mean size). On those molecules ωB97M-V (7%) and CCSD(T) (5%) met our marks. The highest step of one atom's removal didn't predict the measured activation energies of eight whole etches of Si and SiO₂, and missed our mark. Three of those, all by halogens or their atoms, had a stage for which no path to a stable product was found, and the other five were off by 0.8 eV on average (about 80%). RPBE has no dispersion term, so can put a state that dispersion binds, as it does a large adsorbed molecule, far too high. The methods' agreement is therefore also counted without it. A value “on a cluster” is a hybrid's on the slab, corrected to the named method on a cluster that is cut from it, and so isn't independent of that hybrid's."}], "agreement": {"margin": 0.03, "all methods but RPBE and CCSD(T) on a cluster and ωB97M-V on a cluster": {"on_each_pair's_order": {"agree": 0, "disagree": 0, "too_close_to_tell": 3}}, "all methods": {"on_each_pair's_order": {"agree": 0, "disagree": 1, "too_close_to_tell": 2}}, "HSE06-D3(BJ) against r²SCAN+rVV10": {"on_each_pair's_order": {"agree": 0, "disagree": 0, "too_close_to_tell": 3}, "mean_difference": 0.0667, "mean_absolute_difference_as_percent_of_the_mean_size": 8.0}, "rev-vdW-DF2 against r²SCAN+rVV10": {"on_each_pair's_order": {"agree": 1, "disagree": 0, "too_close_to_tell": 2}, "mean_difference": 0.0733, "mean_absolute_difference_as_percent_of_the_mean_size": 8.8}, "ωB97M-V against r²SCAN+rVV10": {"on_each_pair's_order": {"agree": 0, "disagree": 0, "too_close_to_tell": 1}, "mean_difference": 0.065, "mean_absolute_difference_as_percent_of_the_mean_size": 7.7}, "RPBE against r²SCAN+rVV10": {"on_each_pair's_order": {"agree": 0, "disagree": 1, "too_close_to_tell": 2}, "mean_difference": 0.527, "mean_absolute_difference_as_percent_of_the_mean_size": 63.5}, "CCSD(T) on a cluster against r²SCAN+rVV10": {"on_each_pair's_order": {"agree": 1, "disagree": 0}, "mean_difference": 0.13, "mean_absolute_difference_as_percent_of_the_mean_size": 15.5}}}, {"quantity": "the reaction energy, in eV", "methods_and_checks": [{"for": ["0, (*Si)₃SiF, bond to *Si (a back bond)"], "about": "Plane-wave PAW DFT on slabs in the DFT code, with no zero-point terms. A learned potential proposed the structures, r²SCAN+rVV10 converged them, and any other method is a single point on those. Where 17 saddles from the same search were set against experiments, mostly for small molecules on silicon and metals, r²SCAN+rVV10's energy from the gas was off by 0.38 eV on average (70% of their mean size), and too low in 16. Against seven measured activation energies of eliminations from silanes, halodisilanes and germanes in the gas, r²SCAN+rVV10 with zero-point terms was off by 0.18 eV on average (8%), and missed our mark on the changes between like reactions (0.28 eV off, or about 100% of their mean size). On those molecules ωB97M-V (7%) and CCSD(T) (5%) met our marks. The highest step of one atom's removal didn't predict the measured activation energies of eight whole etches of Si and SiO₂, and missed our mark. Three of those, all by halogens or their atoms, had a stage for which no path to a stable product was found, and the other five were off by 0.8 eV on average (about 80%). RPBE has no dispersion term, so can put a state that dispersion binds, as it does a large adsorbed molecule, far too high. The methods' agreement is therefore also counted without it."}, {"for": ["1, (*Si)₂SiF₂, bond to *Si (a back bond)", "2, (*Si)SiF₃, bond to *Si (a back bond)"], "about": "Plane-wave PAW DFT on slabs in the DFT code, with no zero-point terms. A learned potential proposed the structures, r²SCAN+rVV10 converged them, and any other method is a single point on those. Where 17 saddles from the same search were set against experiments, mostly for small molecules on silicon and metals, r²SCAN+rVV10's energy from the gas was off by 0.38 eV on average (70% of their mean size), and too low in 16. Against seven measured activation energies of eliminations from silanes, halodisilanes and germanes in the gas, r²SCAN+rVV10 with zero-point terms was off by 0.18 eV on average (8%), and missed our mark on the changes between like reactions (0.28 eV off, or about 100% of their mean size). On those molecules ωB97M-V (7%) and CCSD(T) (5%) met our marks. The highest step of one atom's removal didn't predict the measured activation energies of eight whole etches of Si and SiO₂, and missed our mark. Three of those, all by halogens or their atoms, had a stage for which no path to a stable product was found, and the other five were off by 0.8 eV on average (about 80%). RPBE has no dispersion term, so can put a state that dispersion binds, as it does a large adsorbed molecule, far too high. The methods' agreement is therefore also counted without it. A value “on a cluster” is a hybrid's on the slab, corrected to the named method on a cluster that is cut from it, and so isn't independent of that hybrid's."}], "agreement": {"margin": 0.03, "all methods but RPBE and CCSD(T) on a cluster and ωB97M-V on a cluster": {"on_each_pair's_order": {"agree": 3, "disagree": 0}}, "all methods": {"on_each_pair's_order": {"agree": 3, "disagree": 0}}, "HSE06-D3(BJ) against r²SCAN+rVV10": {"on_each_pair's_order": {"agree": 3, "disagree": 0}, "mean_difference": 0.203, "mean_absolute_difference_as_percent_of_the_mean_size": 16.9}, "rev-vdW-DF2 against r²SCAN+rVV10": {"on_each_pair's_order": {"agree": 3, "disagree": 0}, "mean_difference": 0.15, "mean_absolute_difference_as_percent_of_the_mean_size": 12.5}, "ωB97M-V against r²SCAN+rVV10": {"on_each_pair's_order": {"agree": 1, "disagree": 0}, "mean_difference": -0.035, "mean_absolute_difference_as_percent_of_the_mean_size": 3.7}, "RPBE against r²SCAN+rVV10": {"on_each_pair's_order": {"agree": 3, "disagree": 0}, "mean_difference": 0.28, "mean_absolute_difference_as_percent_of_the_mean_size": 37.8}, "CCSD(T) on a cluster against r²SCAN+rVV10": {"on_each_pair's_order": {"agree": 1, "disagree": 0}, "mean_difference": -0.065, "mean_absolute_difference_as_percent_of_the_mean_size": 4.4}}}]}